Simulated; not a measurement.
{"step": "Ni(CH2CHCH2)(Cp)* → Ni(CH2CHCH)(Cp)* + H*", "abbreviations": {"Cp": "cyclopentadienyl, C5H5"}, "face": "Ni(111)", "about": "Part of a network of reactions for the thermal atomic layer deposition of Ni on itself. The slab was cut from the crystal at rev-vdW-DF2's lattice (a = 3.497 Å), and is 6.1 Å thick, with its lowest 50% of atoms held. It's a magnet in rev-vdW-DF2, with up to 0.7 μB on an atom, and the learned potentials that proposed its structures take no spin. In rev-vdW-DF2's tests of this slab with Cl, CO and an adatom, a finer k-mesh than the energies' moved an energy of adsorption by up to 0.01 eV (0.8%), a wider cell (where the site was the same) by 0.007 eV (0.4%), and more held layers by 0.01 eV (0.6%), where the percentages are of those energies' mean size. r²SCAN+rVV10 makes the clean slab a stronger magnet than rev-vdW-DF2 does (0.81 μB an atom against 0.65), and can stand apart on it: counted from CH₄ and H₂, it puts a C atom 0.48 eV higher, against at most 0.13 on the pure metals without spin.", "method": "Plane-wave PAW DFT in our DFT code. rev-vdW-DF2 made the structures and vibrations, from starts that learned potentials proposed, and r²SCAN+rVV10, optB88-vdW and RPBE are single points on those structures. optB88-vdW is close kin to rev-vdW-DF2, so their agreement shows little, and RPBE has no dispersion, so it binds large fragments too weakly. A star marks what is adsorbed. Each fragment is alone in its cell on a clean face, where a film that grows is crowded and rough. Energies are electronic, with no zero-point energy unless they say so. The slab is Ni64, with its lowest 32 atoms held, in a cell of 0.85 nm² by 25 Å, with a dipole correction. Its k-mesh is 2×2 shifted for structures and 3×3 shifted for energies, which are extrapolated from a Gaussian smearing of 0.2 eV. Each energy had a search for lower electronic states. rev-vdW-DF2's also tested for a magnet, and the other methods have spin only where it found one. Wavenumbers are with the slab held still, so by the reduced mass the stretch of a bond to one of its atoms is too low, by up to about half where that atom is much the lighter. Reactants and products are each at their lowest found, and apart, from runs that aren't among those timed here. For a metal complex that any cycle doses, a whole silane, H2, O2, O3 and N2O, that is only among the forms in which it lands from the gas. Free molecules and solids were relaxed in rev-vdW-DF2 too, in cells and meshes of their own, and each method has one cutoff for them and the slab. Atoms count as bonded within 1.22 times the sum of their covalent radii plus 0.1 Å, and hollows of different stacking aren't told apart.", "search": "The learned potential PET-MAD began 18 scans and 40 guesses with the bonds half made, and refined the lowest, which it also tried at 24 other places. Another learned potential climbed from 32 copies of the lowest tops. DFT tried 3 of the lowest paths, and a lower one may exist. Moves between sites and conformers are taken to be faster than the step. One calculator jumped between all these structures, which is the likely cause of any warning on its trajectory's energy.", "known_errors": ["Against 15 barriers of small molecules on Ru, Rh, Ir and NiAl, derived from measurements (three are those of functionals that match molecular beams, one of them RPBE), the mean absolute error was 0.41 eV (46% of the mean size) in rev-vdW-DF2, 0.50 (55%) in r²SCAN+rVV10, 0.35 (39%) in optB88-vdW and 0.16 (18%) in RPBE. On average rev-vdW-DF2 put the 7 from the gas 0.56 eV (77%) too low, the 5 splittings on the surface 0.29 eV (31%) too low and the 3 recombinations 0.28 eV (22%) too high. In rev-vdW-DF2, 29 differences between them of over 0.2 eV (0.87 on average) were 58% off, and 86% had the right sign. So rev-vdW-DF2 missed our pass mark (0.2 eV and 25%, with differences under 50% off and 85% right in sign). RPBE met it. Trends between faces are barely tested. No measured case had a halogen, a precursor or a large ligand, or was on Mo or a silicide.", "In all 26 whole reactions that were checked against tabulated enthalpies (of metal halides, carbonyls and RuO₄), all four methods put the way from the gaseous precursor to the film too far uphill, by a mean 1.6 to 1.9 eV a molecule (47% to 57% of the mean size). Their spread doesn't show this error, and how it's shared among the steps is unknown.", "A random 162 steps were searched again on PET-MAD alone, about three times as hard and from another seed. In rev-vdW-DF2 its top was over 0.1 eV lower (about 14% of a typical barrier) in 24, and that much higher in 11. Only 10 of the lower ones were converged saddles that lead to the products, and those were at most 0.5 eV lower.", "As a test of the program alone, VASP made r²SCAN+rVV10 single points on the same structures for 1099 steps of smaller fragments without spin. Its barriers differed from our DFT code's by a mean 0.004 eV (0.6% of their mean size), and by at most 0.03."], "outcome": "The top is a saddle that was converged on DFT's forces, with a negative curvature along its mode. DFT relaxations from its two sides gave the structures before and after it. Those could stop at 0.05 eV/Å, so either may be a shelf and no true minimum.", "top_above_the_reactants_eV": {"rev-vdW-DF2": 0.55, "r²SCAN+rVV10": 0.51, "optB88-vdW": 0.55, "RPBE": 0.4, "range": "0.15 eV, 30% of their mean size (0.04 eV without RPBE)"}, "top_above_the_free_molecule_eV": {"rev-vdW-DF2": -0.53, "r²SCAN+rVV10": -0.67, "optB88-vdW": -0.48, "RPBE": 0.95, "range": "1.62 eV, 246% of their mean size (0.19 eV without RPBE)", "signs": "differ, but only by RPBE's"}, "reaction_energy_eV": {"rev-vdW-DF2": -1.61, "r²SCAN+rVV10": -1.85, "optB88-vdW": -1.55, "RPBE": -1.2, "range": "0.65 eV, 42% of their mean size (0.30 eV without RPBE)", "signs": "agree"}, "rates": {"about": "By transition-state theory, at kT/h over the highest in free energy of the top and the two sides, with no tunnelling, diffusion or count of equivalent paths. Where two fragments meet, a constant is per site, and is to be multiplied by both coverages. The adsorbate's atoms vibrate harmonically on a rigid slab, with imaginary modes and those under 50 cm⁻¹ raised to that, which understates the entropy of what is loosely bound.", "°C": [200, 300, 400], "forward": {"rev-vdW-DF2_zero_point_change_to_the_top_eV": -0.13, "rev-vdW-DF2_prefactor_over_the_top_at_300_°C_per_s": "1.9e+12", "log10_rate_constant_per_s": {"rev-vdW-DF2": [7.8, 8.6, 9.2], "r²SCAN+rVV10": [8.2, 8.9, 9.4], "optB88-vdW": [7.8, 8.6, 9.2], "RPBE": [9.4, 9.9, 10.3], "range": [1.6, 1.3, 1.1], "range_without_RPBE": [0.4, 0.3, 0.2]}}, "backward": {"rev-vdW-DF2_zero_point_change_to_the_top_eV": -0.01, "rev-vdW-DF2_prefactor_over_the_top_at_300_°C_per_s": "2.4e+13", "log10_rate_constant_per_s": {"rev-vdW-DF2": [-9.5, -5.5, -2.6], "r²SCAN+rVV10": [-11.7, -7.3, -4.2], "optB88-vdW": [-8.9, -4.9, -2.2], "RPBE": [-3.7, -0.6, 1.5], "range": [8.0, 6.7, 5.7], "range_without_RPBE": [2.8, 2.4, 2.0]}}, "from_the_gas": {"about": "Of an ideal gas that is trapped at every collision, and then either leaves or takes this step, on 15 sites a nm².", "collisions_per_site_and_s_at_10_Pa": [6300.0, 5700.0, 5300.0], "log10_chance_per_collision": {"rev-vdW-DF2": [0.0, 0.0, -0.1], "r²SCAN+rVV10": [0.0, 0.0, 0.0], "optB88-vdW": [0.0, -0.1, -0.3], "RPBE": [-13.4, -11.8, -10.7], "range": [13.4, 11.8, 10.7], "range_without_RPBE": [0.0, 0.1, 0.3]}}}, "in_rev-vdW-DF2": {"apart": {"Ni(CH2CHCH2)(Cp)*": "C to 1 Ni (×5)", "Ni(CH2CHCH)(Cp)*": "Ni to 3 Ni; C to 2 Ni (×2); C to 1 Ni", "H*": "H to 3 Ni"}, "along_the_path": {"before": {"eV_against_the_top_on_the_structures_mesh": -0.17, "parting_C2–H3_Å": 1.16, "bonded": "C to 3 Ni; H to 1 Ni; C to 1 Ni"}, "top": {"eV_against_the_top_on_the_structures_mesh": 0.0, "parting_C2–H3_Å": 1.5, "bonded": "C to 3 Ni; H to 1 Ni (×2)"}, "after": {"eV_against_the_top_on_the_structures_mesh": -0.95, "parting_C2–H3_Å": 2.97, "bonded": "Ni to 1 Ni; C to 3 Ni; H to 3 Ni; H to 1 Ni"}}, "at_the_top": {"bonds_to_the_slab_Å": {"C2–Ni(s)": [1.97, 2.07, 2.07], "H3–Ni(s)": [1.61], "H4–Ni(s)": [1.78]}, "own_bonds_Å": {"Ni1–C2": 2.16, "Ni1–H3": 1.71, "C2–H4": 1.15, "Ni1–C5": 1.99, "C2–C5": 1.47, "Ni1–C7": 1.99, "C5–C7": 1.42, "Ni1–C10": 2.07, "Ni1–C12": 2.12, "C10–C12": 1.45, "Ni1–C14": 2.17, "C12–C14": 1.42, "Ni1–C16": 2.11, "C14–C16": 1.43, "Ni1–C18": 2.1, "C10–C18": 1.42, "C16–C18": 1.44}, "bader_charge_e": -0.12, "bader_charges_e": {"Ni1": 0.58, "C2": -0.38, "C5": -0.12, "C7": -0.12, "C10": -0.11, "C12": -0.11, "C14": -0.09, "C16": -0.12, "C18": -0.1}, "work_function_eV": {"clean": 5.33, "with_it": 3.95}, "d_band_centre_of_the_bonded_atoms_when_clean_eV": -1.46, "moment_of_the_cell_μB": {"clean": 41.45, "with_it": 40.3}, "largest_move_of_a_slab_atom_Å": 0.1, "wavenumbers_cm-1": "456i 37 40 48 70 89 116 181 208 265 277 304 327 376 436 476 531 566 579 684 706 763 789 806 815 816 822 870 873 886 893 937 980 1005 1038 1039 1079 1108 1154 1216 1244 1318 1325 1335 1356 1396 1420 1425 2413 2897 3054 3083 3108 3128 3136 3145 3154", "structure_Å": "Ni1 0.00 0.00 3.35; C2 -1.04 0.43 1.50; H3 0.23 -0.35 1.70; H4 -1.96 -0.20 1.78; C5 -0.88 1.54 2.46; H6 -1.78 1.93 2.95; C7 0.43 1.89 2.90; H8 0.52 2.63 3.69; H9 1.29 1.83 2.21; C10 1.28 -0.63 4.85; H11 2.22 -0.13 5.09; C12 -0.01 -0.35 5.45; H13 -0.20 0.41 6.20; C14 -0.96 -1.22 4.86; H15 -2.02 -1.25 5.08; C16 -0.28 -2.02 3.89; H17 -0.74 -2.76 3.23; C18 1.12 -1.68 3.92; H19 1.89 -2.12 3.29; Ni(s) 0.17 -0.22 0.09; Ni(s) -1.08 1.95 0.10; Ni(s) -2.34 -0.21 0.03"}}, "notes": ["Ni(CH2CHCH2)(Cp)* is taken as it lands from the gas, with no full bond from its Ni to the slab. A form with one may be much lower, and may be the one in which it lands on another face.", "In RPBE the reactant lies above the free molecule at this structure, so that method's rates here mean little."], "run_times": ["a search for a fragment's poses with the learned potential PET-MAD (83 atoms): 794 s on 16 vCPUs (AMD EPYC).", "a search for a step's saddles with the learned potential PET-MAD (83 atoms): 2,909 s on 16 vCPUs (Intel Xeon).", "rev-vdW-DF2 search for a saddle and its ends in our DFT code, with the learned potential PET-MAD choosing the steps, 2 runs (83 atoms): 1,167 to 1,783 s each on 16 vCPUs (AMD EPYC, Intel Xeon).", "rev-vdW-DF2 relaxation of a slab in our DFT code (64 atoms): 78 s on 16 vCPUs (AMD EPYC).", "rev-vdW-DF2 single point on a slab in our DFT code, with a search for lower electronic states, 3 runs (64 to 83 atoms): 123 to 245 s each on 16 vCPUs (AMD EPYC).", "r²SCAN+rVV10 single point on a slab in our DFT code, with a search for lower electronic states, 2 runs (64 to 83 atoms): 859 to 994 s each on 16 vCPUs (AMD EPYC, Intel Xeon).", "optB88-vdW single point on a slab in our DFT code, with a search for lower electronic states, 2 runs (64 to 83 atoms): 176 to 463 s each on 16 vCPUs (AMD EPYC, Intel Xeon).", "RPBE single point on a slab in our DFT code, with a search for lower electronic states, 2 runs (64 to 83 atoms): 187 to 577 s each on 16 vCPUs (Intel Xeon).", "searches for saddles and their ends with a learned potential, and not DFT (83 atoms): 27 s on one shared H100.", "rev-vdW-DF2 force constants of an adsorbate by finite differences in our DFT code, 4 runs (83 atoms): 629 to 2,249 s each on 16 vCPUs (AMD EPYC, Intel Xeon)."]}